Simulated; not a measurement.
{"formula": "Cs4La3PaS8", "space_group": "R-3m", "property": "magnetic ground state among collinear orders", "method": {"name": "r²SCAN+rVV10", "program": "dft", "known_error": "On compounds of Ce, Yb and the actinides in our tests, it told rightly whether a magnet has a net moment or is an antiferromagnet in 29 of 41, and gave moments to 30 of 43 that have no magnetic order. Its competing phases and elements may have used any of our builds. Put on one zero, their energies agreed within 0.13 meV per atom in nine of ten, but about one magnetic run in fifty ended in another state."}, "notes": ["The moments are spins alone, and a site's is that within a sphere whose radius is about 0.4 of its atom's shortest bond.", "The values with spin–orbit coupling rest on a further run, with no atom moved and the spins started along c. All the others leave it out.", "Few compounds of Pa have been made, so a missing competing phase is likelier than usual.", "A partly filled 5f shell has several states in r²SCAN, and a calculation can end in one that is up to 0.1 eV per atom above the lowest, with another gap and another ranking of the magnetic orders.", "The moments on protactinium are the spins alone, without the orbital moment, which opposes the spin and is usually as large or larger. The real moments on protactinium, and their order, may be quite different, or they may vanish.", "r²SCAN+rVV10 can give a metal moments that are too large, or that the real one lacks, and can choose the wrong order."], "caution": "Some of these results are doubtful; see the notes after them.", "values": {"magnetic_order": "antiferromagnetic", "kind_of_order_is_decided_in_this_method": false, "net_moment_μB_per_formula_unit": 0.0, "site_moments_μB": {"Pa": [1.08, -1.08]}, "with_spin_orbit": {"sizes_of_spin_moments_μB": {"Pa": 0.97}}, "without_it_on_the_same_k_points": {"sizes_of_spin_moments_μB": {"Pa": 1.08}}, "list_of_orders": [{"order": "the ground state's order (spins opposed in none of the Pa–Pa pairs at 8.51 Å and all at 9.41 Å)", "energy_meV_per_magnetic_atom": -0.5}, {"order": "parallel spins", "energy_meV_per_magnetic_atom": 0}, {"order": "spins opposed in 2/3 of the Pa–Pa pairs at 8.51 Å and 2/3 at 9.41 Å", "energy_meV_per_magnetic_atom": 4.4}, {"order": "spins opposed in 2/3 of the Pa–Pa pairs at 8.51 Å and 1/3 at 9.41 Å", "energy_meV_per_magnetic_atom": 5.1}]}, "structure": {"cell": {"a": 8.507, "c": 24.097}, "sites": [["Cs", "3a", 0, 0, 0], ["Cs", "9e", 0.5, 0, 0], ["La", "9d", 0.5, 0, 0.5], ["Pa", "3b", 0, 0, 0.5], ["S", "6c", 0, 0, 0.2306], ["S", "18h", 0.1599, 0.8401, 0.5626]], "relaxed_in": "r²SCAN+rVV10", "starting_structure": "a calculated one from the Alexandria database"}, "ground_state": {"method": "r²SCAN+rVV10", "program": "dft", "energy_above_hull_meV_per_atom": 19}, "notes_on_the_results": {"notes": ["By their coarse meshes of k-points, the list's energies can be several meV off.", "The magnetic order is undecided, since the lowest states are too close to rank with confidence. One of them has a net moment of 1.6 μB per formula unit, and the values are for another. Spins are parallel out to 8.51 Å, and opposed in all of the Pa–Pa pairs at 9.41 Å and in all at 12.69 Å. The spins form alternating (001) layers, 8.0 Å apart. With its spins parallel, the net moment is 1.55 μB per formula unit, which counts the spin outside the spheres too.", "This is the lowest state found from seven collinear starts. The list's distances and energies, per Pa, are from rougher runs with fewer k-points, on the structure relaxed from parallel spins. With the full k-points, and relaxed only where that promised a gain, this state lies 1.4 meV per Pa below parallel spins. Relaxing this order promised next to no gain, so its structure is the one to which the parallel start relaxed. The list leaves out the state without moments, which lies at +501.", "The ground state's Fermi level lies about 0.3 eV above a gap of about 0.3 eV, with 2 electrons between them for every 32 atoms. r²SCAN puts the filled 5f levels of protactinium too high and the empty ones too low, which can close a gap."]}}